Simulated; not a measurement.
{"step": "Ru(chd)(CO)3* → Ru(cyclo[CH2CHCHCHCHCH])(CO)3* + H*", "covered_by": "H*, 20 in the cell, or 11.8 a nm²", "abbreviations": {"chd": "1,3-cyclohexadiene, C6H8"}, "face": "Ru(10-15)", "about": "Part of a network of reactions for the thermal atomic layer deposition of Ru on itself. The slab was cut from the crystal at rev-vdW-DF2's lattice (a = 2.711, c = 4.276 Å), and is 7.2 Å thick, with its lowest 50% of atoms held. It has narrow (0001) terraces, between steps of both close-packed sorts. In rev-vdW-DF2's tests of this slab with Cl, CO and an adatom, a finer k-mesh than the energies' moved an energy of adsorption by up to 0.01 eV (0.6%), a wider cell (where the site was the same) by 0.01 eV (0.6%), and more held layers by 0.13 eV (7.0%), where the percentages are of those energies' mean size.", "method": "Plane-wave PAW DFT in our DFT code. rev-vdW-DF2 made the structures and vibrations, from starts that learned potentials proposed, and r²SCAN+rVV10, optB88-vdW and RPBE are single points on those structures. optB88-vdW is close kin to rev-vdW-DF2, so their agreement shows little. RPBE has no dispersion, so it binds large fragments too weakly, to the slab and to each other. A star marks what is adsorbed. Energies are electronic, with no zero-point energy unless they say so. PET-MAD ran with D3 dispersion. The slab is Ru100, with its lowest 50 atoms held, in a cell of 1.69 nm² by 25 Å, with a dipole correction. Its k-mesh is 2×2 shifted for structures and 2×2 shifted for energies, which are extrapolated from a Gaussian smearing of 0.2 eV. Each energy had a search for lower electronic states. rev-vdW-DF2's also tested for a magnet, and the other methods have spin only where it found one. In a bond or a structure the slab's atoms are marked (s) and the layer's (l), and z is from the slab's highest atom under the layer alone. Atoms count as bonded within 1.22 times the sum of their covalent radii plus 0.1 Å, and hollows of different stacking aren't told apart. Wavenumbers are with the slab held still, so by the reduced mass the stretch of a bond to one of its atoms is too low, by up to about half where that atom is much the lighter. The layer is held still too, so the stretch of a heavy atom's bond to one of its light atoms can be several times too low. The layer's copies are spectators, and whatever the equation names is added to them. Every structure has that same count, which stay whole on the slab but are arranged anew, and its energy is taken against the layer alone, as its own search arranged it, which needn't be the lowest way. What is added can squeeze the spectators into the rest of a small cell, which can cost more than on a wide face at this coverage. Only a metal atom that is added, bare or in a complex, may bond to spectators, and not if one of its ligands is their like. Any other bond to one counts as another species, and so as another step. Whether such a layer would form, or last at a process's temperature, isn't tested here. Each reactant and product is at its lowest found, in a cell of its own with the whole layer. But Ru(chd)(CO)3* was sought by landing the free molecule, so a lower form may lie behind a barrier. A path may pass through such a form, and the values still count from the given one.", "the_layer_alone_in_rev-vdW-DF2": {"copies_by_their_bonds": {"H to 3 Ru": 10, "H to 2 Ru": 10}}, "search": "The learned potential PET-MAD began 18 scans and 40 guesses with the bonds half made, tried tops in 64 further arrangements of the spectators, and refined the lowest. A further search put DFT's top on the clean face among the spectators. DFT tried only the lowest few paths, and a lower one may exist. Moves between sites, of the spectators too, are taken to be faster than the step.", "known_errors": ["Against 15 barriers of small molecules on Ru, Rh, Ir and NiAl, derived from measurements (three are those of functionals that match molecular beams, one of them RPBE), the mean absolute error was 0.41 eV (46% of the mean size) in rev-vdW-DF2, 0.50 (55%) in r²SCAN+rVV10, 0.35 (39%) in optB88-vdW and 0.16 (18%) in RPBE. On average rev-vdW-DF2 put the 7 from the gas 0.56 eV (77%) too low, the 5 splittings on the surface 0.29 eV (31%) too low and the 3 recombinations 0.28 eV (22%) too high. In rev-vdW-DF2, 29 differences between them of over 0.2 eV (0.87 on average) were 58% off, and 86% had the right sign. So rev-vdW-DF2 missed our pass mark (0.2 eV and 25%, with differences under 50% off and 85% right in sign). RPBE met it. Trends between faces are barely tested. No measured case had a halogen, a precursor or a large ligand, or was on Mo or a silicide.", "In all 26 whole reactions that were checked against tabulated enthalpies (of metal halides, carbonyls and RuO₄), all four methods put the way from the gaseous precursor to the film too far uphill, by a mean 1.6 to 1.9 eV a molecule (47% to 57% of the mean size). Their spread doesn't show this error, and how it's shared among the steps is unknown.", "That check is of clean faces. Among spectators only two values were checked, water's binding among O on Ru and CO's barrier to burning among O on Rh (with 0.44 of a layer, against the measured 0.5), and the mean absolute error was 0.18 eV (20% of the mean size) in rev-vdW-DF2, 0.33 (37%) in r²SCAN+rVV10, 0.18 (21%) in optB88-vdW and 0.27 (30%) in RPBE. These are too few for a pass.", "A lower arrangement may exist. A fragment that is no step's reactant has seldom had such a start.", "Of 161 random states and tops on covered faces, a search twice as long from another seed found one lower by over 0.1 eV for 29 (18%), by 1.12 eV at most, and only a higher one for 25. It found one for 1 of the 2 that had none.", "In 14 random cases with no spin in the narrower cells, VASP's r²SCAN+rVV10 gave the saddles' heights over their two ends within 0.008 eV of this program's on average (1.0% of their mean size), and 0.04 eV at worst."], "outcome": "The top is a saddle that was converged on DFT's forces, with a negative curvature along its mode. DFT relaxations from its two sides gave the structures before and after it. Those could stop at 0.05 eV/Å, so either may be a shelf and no true minimum.", "top_above_the_reactants_eV": {"covered": {"rev-vdW-DF2": 0.67, "r²SCAN+rVV10": 0.66, "RPBE": 0.96}, "clean": {"r²SCAN+rVV10": 0.18, "optB88-vdW": 0.47, "RPBE": 0.88}}, "top_above_the_free_molecule_eV": {"covered": {"rev-vdW-DF2": -1.74, "r²SCAN+rVV10": -2.22, "optB88-vdW": -1.46, "RPBE": 1.61, "range": "3.83 eV, 218% of their mean size (0.76 eV without RPBE)", "signs": "differ, but only by RPBE's"}, "clean": {"r²SCAN+rVV10": -4.88, "optB88-vdW": -3.81, "RPBE": -1.03}}, "rise_of_the_top_from_the_clean_face_eV": {"r²SCAN+rVV10": 2.67, "optB88-vdW": 2.36, "RPBE": 2.64, "signs": "agree"}, "entrance": "PET-MAD pressed the molecule through the layer onto the slab and lifted it off in several ways, and DFT relaxed only the highest point of the lowest one or two, with the height of its centre held and springs that keep its bonds from stretching far, which can raise it. A point whose layer then moved by over 0.8 Å is passed over, so the easiest way in may be lower. It lay 3.1 Å from the slab, and at -0.45 eV against the free molecule in rev-vdW-DF2. So no clear barrier over the gas was seen, but the potential may hide one further in.", "rates": {"about": "By transition-state theory, at kT/h over the highest in free energy of the top and the two sides, with no tunnelling, diffusion or count of equivalent paths. Where two fragments meet, a constant is per site, and is to be multiplied by both coverages. The adsorbate's atoms vibrate harmonically on a rigid slab, with imaginary modes and those under 50 cm⁻¹ raised to that, which understates the entropy of what is loosely bound. They leave out the layer's own vibrations and the entropy of its arrangements. The products apart have no energy here, so no rise to them is counted.", "°C": [200, 300, 400], "forward": {"rev-vdW-DF2_zero_point_change_to_the_top_eV": -0.26, "rev-vdW-DF2_prefactor_over_the_top_at_300_°C_per_s": "1.9e+13", "log10_rate_constant_per_s": {"rev-vdW-DF2": [8.8, 9.7, 10.4], "r²SCAN+rVV10": [8.9, 9.8, 10.4], "optB88-vdW": [8.7, 9.6, 10.3], "RPBE": [5.7, 7.2, 8.2], "range": [3.2, 2.6, 2.2], "range_without_RPBE": [0.2, 0.2, 0.1]}}, "from_the_gas": {"about": "Of an ideal gas that is trapped at every collision, and then either leaves or takes this step, on 15 sites a nm². It assumes a free way to where the path begins, which may be a ready hole in the layer, so the real chance may be orders of magnitude lower.", "collisions_per_site_and_s_at_10_Pa": [5000.0, 4500.0, 4200.0], "log10_chance_per_collision_if_the_way_in_is_free": {"rev-vdW-DF2": [0.0, 0.0, 0.0], "r²SCAN+rVV10": [0.0, 0.0, 0.0], "optB88-vdW": [0.0, 0.0, 0.0], "RPBE": [-22.7, -20.0, -18.0], "range": [22.7, 20.0, 18.0], "range_without_RPBE": [0.0, 0.0, 0.0]}}}, "in_rev-vdW-DF2": {"apart": {"Ru(chd)(CO)3*": "Ru to 3 Ru; C to 2 Ru (×2); O to 2 Ru; C to 3 Ru; O to 1 Ru", "H*": "H to 2 Ru"}, "along_the_path": {"before": {"eV_against_the_top_on_the_structures_mesh": -0.72, "parting_C8–H9_Å": 1.11, "bonded": "Ru to 4 Ru; C to 3 Ru; O to 2 Ru; C to 1 Ru; O to 1 Ru; C to 2 Ru"}, "top": {"eV_against_the_top_on_the_structures_mesh": 0.0, "parting_C8–H9_Å": 1.71, "bonded": "Ru to 5 Ru; H to 1 Ru; C to 3 Ru (×2); O to 2 Ru; O to 1 Ru; C to 2 Ru"}, "after": {"eV_against_the_top_on_the_structures_mesh": -0.58, "parting_C8–H9_Å": 3.07, "bonded": "Ru to 5 Ru; H to 2 Ru; C to 3 Ru (×2); O to 2 Ru; O to 1 Ru; C to 2 Ru"}}, "at_the_top": {"bonds_to_the_slab_Å": {"Ru1–Ru(s)": [2.64, 2.67, 2.87, 3.03, 3.04], "H9–Ru(s)": [1.76], "C16–Ru(s)": [2.07, 2.07, 2.4], "O17–Ru(s)": [2.12, 2.17], "C18–Ru(s)": [2.17, 2.23, 2.4], "O19–Ru(s)": [2.24], "C20–Ru(s)": [2.08, 2.28]}, "own_bonds_Å": {"Ru1–C2": 2.24, "C2–C4": 1.42, "C4–C6": 1.4, "C6–C8": 1.4, "C8–C11": 1.49, "Ru1–C14": 2.2, "C2–C14": 1.43, "C11–C14": 1.51, "Ru1–C16": 2.12, "C16–O17": 1.34, "Ru1–C18": 2.03, "C18–O19": 1.24, "Ru1–C20": 2.12, "C20–O21": 1.19}, "bader_charge_e": -1.27, "bader_charges_e": {"Ru1": 0.54, "C2": -0.09, "C4": -0.01, "C6": -0.01, "C8": -0.03, "C11": 0.04, "C14": -0.09, "C16": 0.16, "O17": -1.02, "C18": 0.43, "O19": -1.07, "C20": 0.61, "O21": -1.07}, "work_function_eV": {"the_layer_alone": 5.53, "with_it": 4.97}, "wavenumbers_cm-1": "647i 71 86 94 112 125 136 158 165 172 229 254 269 275 288 301 316 335 344 371 377 397 411 416 496 500 513 529 550 583 601 687 772 827 843 855 915 948 956 980 999 1015 1089 1116 1136 1153 1209 1307 1317 1375 1389 1406 1434 1476 1505 1698 2834 3008 3063 3072 3076 3086 3093", "to_the_nearest_spectators_Å": ["H7–H(l) 2.33", "H9–H(l) 2.37", "O17–H(l) 2.65"]}}, "notes": ["Ru(chd)(CO)3* is bound differently on the clean face (Ru to 3 Ru; C to 1 Ru (×2); C to 2 Ru (×2); O to 1 Ru (×2)), so the two faces' values are of unlike states.", "In RPBE the reactant lies above the free molecule at this structure, so barriers and rates from that state mean little there."], "doubts": ["Some of these results are doubtful; see the notes after them."], "notes_on_the_results": {"doubts": ["In rev-vdW-DF2 3 of 6 starts of Ru(chd)(CO)3* didn't stay as they were. The lowest of those became Ru(chd)(CO)2* + CO*, 0.78 eV below the given state, which may be short-lived.", "In rev-vdW-DF2 1 of 5 starts of Ru(chd)(CO)3* on the clean face didn't stay as they were. The lowest of those became Ru(chd)(CO)2* + CO*, 0.67 eV below the given state, which may be short-lived.", "On PET-MAD 11 of 64 starts of Ru(chd)(CO)3* on the clean face broke up, so it may split as it lands. Its state is only the lowest that stayed whole."]}, "run_times": ["a search for a fragment's layers with the learned potential PET-MAD (140 atoms): 1,670 s on 16 vCPUs (AMD EPYC).", "anneals by molecular dynamics, and relaxations with a learned potential, and not DFT (120 atoms): 63 s on one shared H100.", "relaxations with a learned potential, and not DFT (120 atoms): 1 s on one shared H100.", "rev-vdW-DF2 relaxation of a slab in our DFT code, 4 runs (120 atoms): 158 to 213 s each on 16 vCPUs (AMD EPYC).", "rev-vdW-DF2 single point on a slab in our DFT code, with a search for lower electronic states, 4 runs (120 to 141 atoms): 68 to 1,936 s each on 16 vCPUs (AMD EPYC, Intel Xeon).", "a search for a fragment's poses with the learned potential PET-MAD (121 atoms): 1,047 s on 16 vCPUs (AMD EPYC).", "a search for a step's saddles with the learned potential PET-MAD, 3 runs (121 to 141 atoms): 1,419 to 2,773 s each on 16 vCPUs (AMD EPYC, Intel Xeon).", "a search for a fragment's poses among spectators with the learned potential PET-MAD (141 atoms): 1,102 s on 16 vCPUs (Intel Xeon).", "rev-vdW-DF2 search for a saddle and its ends in our DFT code, with the learned potential PET-MAD choosing the steps, 2 runs (141 atoms): 1,911 to 4,930 s each on 16 vCPUs (Intel Xeon).", "r²SCAN+rVV10 single point on a slab in our DFT code, with a search for lower electronic states, 2 runs (120 to 141 atoms): 336 to 395 s each on 16 vCPUs (AMD EPYC).", "optB88-vdW single point on a slab in our DFT code, with a search for lower electronic states, 2 runs (120 to 141 atoms): 85 s each on 16 vCPUs (AMD EPYC).", "RPBE single point on a slab in our DFT code, with a search for lower electronic states, 2 runs (120 to 141 atoms): 56 to 63 s each on 16 vCPUs (AMD EPYC).", "rev-vdW-DF2 force constants of an adsorbate by finite differences in our DFT code, 4 runs (141 atoms): 1,838 to 3,141 s each on 16 vCPUs (Intel Xeon)."]}